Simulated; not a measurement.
{"formula": "K2ZrGe2O7", "space_group": "C2/c", "property": "point defect", "of": {"defect": "Ge vacancy"}, "method": {"name": "r²SCAN supercell at one k-point, searched from several starting structures in PBEsol, corrected for its size, and set against HSE06's band edges", "program": "VASP 6.6.1, with our DFT code for the band edges and the permittivity, and pydefect 0.10.1 for the correction"}, "notes": ["Charges from +4 to −4 were calculated, in a supercell of 72 atoms whose images lie 9.7 Å apart. There, at one mean-value k-point, away from Γ, VASP relaxed 73 defect structures with PBEsol, and then, with r²SCAN, the best at each charge that the defect held. A relaxation stops, often at its first step in the second functional, once it is predicted to gain under 4 meV more in the first or 8 meV in the second, and that gain is counted. One that runs out of steps may have up to 50 meV left. The size correction (after Kumagai and Oba) uses a static permittivity of 10.4 to 13.9 by axis.", "Only the nearest neighbours are listed, so longer bonds may be left out.", "The remaining notes are on the crystal's structure and ground state.", "The gap in r²SCAN is typically 20 to 30% too narrow, by our tests."], "caution": "Some of these results are doubtful; see the notes after them.", "values": {"stable_charges": null, "transition_levels": null, "formation_energy_with_fermi_level_at_valence_band_top_eV": null, "formation_energy_with_fermi_level_in_mid_gap_eV": null}, "structure": {"cell": {"a": 9.992, "b": 5.56, "c": 12.964, "beta": 105.21}, "sites": [["K", "8f", 0.1502, 0.2088, 0.6795], ["Zr", "4c", 0.25, 0.25, 0], ["Ge", "8f", 0.0363, 0.2811, 0.3781], ["O", "4e", 0, 0.1391, 0.25], ["O", "8f", 0.1221, 0.4488, 0.8716], ["O", "8f", 0.1268, 0.3404, 0.1022], ["O", "8f", 0.1319, 0.0599, 0.4587]], "relaxed_in": "r²SCAN", "starting_structure": "a measured one from the Crystallography Open Database"}, "ground_state": {"method": "r²SCAN", "program": "our DFT code", "energy_above_hull_meV_per_atom": 0, "magnetic_order": "none"}, "notes_on_the_results": {"notes": ["The band edges are HSE06's, by our DFT code, 5.9 eV apart. Aligned by the mean electrostatic potential, HSE06's valence-band top lies 0.79 eV below r²SCAN's, and its conduction-band bottom 0.32 eV above r²SCAN's, whose gap is 4.83 eV with the supercell's settings. Unless it is said below, a deep level stays put while those edges move, so its depth changes by that edge's shift.", "The defect's levels aren't settled, since at a charge of +4 the whole cell rearranged. Started from the same rearrangement, the perfect supercell gains nothing that matters in PBEsol, so the rearrangement is the defect's own, and reaches too far for this cell.", "The study goes on without counting those runs of the defect, so none of the numbers below is settled. As the Fermi level rises through the gap, the defect's charge goes from +3 to +2, then +1, then 0, then −1, then −2, then −4. (+3/+2) lies 1.57 eV above the valence-band top and 4.37 eV below the conduction-band bottom. (+2/+1) lies 1.92 eV above the valence-band top and 4.02 eV below the conduction-band bottom. (+1/0) lies 2.24 eV above the valence-band top and 3.70 eV below the conduction-band bottom. (0/−1) lies 2.71 eV above the valence-band top and 3.23 eV below the conduction-band bottom. (−1/−2) lies 2.97 eV above the valence-band top and 2.97 eV below the conduction-band bottom. (−2/−4) lies 3.66 eV above the valence-band top and 2.28 eV below the conduction-band bottom. It takes more than one electron at once (negative U), and there the charge −3 lies 0.44 eV higher.", "At a charge of −4, its 4 nearest O (at first 1.73 to 1.79 Å away) move by 0.2 to 0.5 Å outwards. At a charge of −2, one O atom nearby moves 2.8 Å, into the empty site, and then has 1 O at 1.50 Å. At a charge of −1, with one unpaired electron and 92% of the atoms' spin on two O, one O atom nearby moves 2.8 Å, into the empty site, and then has 1 O at 1.35 Å. At a charge of 0, one O atom nearby moves 1.9 Å, into the empty site, and then has 2 O at 1.42 to 1.47 Å. At a charge of +1, with one unpaired electron and 45% of the atoms' spin on one O, one O atom nearby moves 2.0 Å, into the empty site, and then has 2 O at 1.39 Å.", "Formation energy, not settled: 4.55 eV with the Fermi level in mid-gap (−0.92 eV at the valence-band top and −5.94 eV at the conduction-band bottom), under the conditions of growth that favour the defect most, with a chemical potential, counted from the element at 0 K, of −4.06 eV for Ge, in equilibrium with O₂ gas at 1000 K and 1 bar, solid K₂GeO₃ (structure by analogy) and solid K₄Zr₅O₁₂ from the Materials Project. Under the conditions that favour it least, it costs 4.06 eV more. Where the energy is below zero, the defect would form until it had moved the Fermi level.", "At a charge of −2 the defect can capture a hole from the valence-band top, which frees 2.97 eV. Its luminescence isn't settled, since its levels aren't, so these numbers are only for information. The atoms then move, by 3.2 amu^½ Å in mass-weighted distance, and give 1.22 eV to phonons, so the emission peaks at 1.76 eV. Of that relaxation, 0.41 eV is the correction for the cell's size, mostly for the ions' polarisation beyond it. The motion and its forces are only those within the cell. By the forces that set off that motion, the phonons' mean energy is 54 meV, and so the Huang–Rhys factor is 22. That makes the band 0.60 eV wide at half its height in the cold, and 0.68 eV at 300 K. The two states' parabolas cross 0.63 eV up, which is the classical barrier to capture without light. Any error in HSE06's gap passes into these energies.", "At a charge of +4 at least one starting structure didn't settle, or rearranged the whole cell, and is left out. At a charge of −2 or above, the vacancy's holes can bond the anions around it in many ways. So further starting structures brought those anions together, or moved one towards the empty site. The most promising new structures, if any, were also relaxed in r²SCAN, and count where it finds them clearly lower. A still lower one isn't ruled out."], "on_the_method": {"known_error": "This sort of defect wasn't checked systematically, but donors' levels deeper than 0.1 eV were 0.4 eV from measured ones on average, and anion vacancies' 0.6 eV; formation energies were 0.5 eV off for Schottky and Frenkel pairs, nearly all in halides, and a like calculation of neutral oxygen vacancies was 0.8 eV off."}}, "run_times": {"this_property": ["Our DFT code, r²SCAN single point (24 atoms, 32 k-points): 12 s on 4 vCPUs (AMD EPYC).", "Our DFT code, HSE06 single point with band energies (24 atoms, 15 k-points, bands at 2 k-points): 73 s on 16 vCPUs (Intel Xeon).", "Our DFT code, r²SCAN single point with band energies (24 atoms, 54 k-points, bands at 4 k-points): 30 s on 4 vCPUs (Intel Xeon).", "Our DFT code, r²SCAN DFPT Γ-point phonons, permittivity and Born charges with their ground state (24 atoms, 32 k-points, further k-points of its own for the field's response): 41 s on 16 vCPUs (AMD EPYC).", "pydefect, finite-size charge corrections, 70 runs: 2 to 4 s each on 4 vCPUs, summing to 3.2 min.", "Its runs, timed or not, include those on the perfect crystal, and any on an element, but not those behind its hull of competing phases."]}}